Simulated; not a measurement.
{"film": "amorphous In–Zn oxide (In:Zn = 1:1)", "defect": "one added H", "method": "Plane-wave PAW DFT in VASP 6.6.1, with the potentials In_d, Ga_d_GW, Zn, O and H, at 450 eV, in a periodic amorphous cell of about 72 metal atoms, made self-consistent at the one k-point (¼, ¼, ¼). Each run begins with a rough one in PBEsol, which in a charged cell gives a BRMIX warning, as it starts from neutral atoms. Every run is a single point at a structure that r²SCAN relaxed in our DFT code, in a cell that a learned potential had quenched. A defect's structure is a minimum from a search about one site. It needn't be the lowest there, nor its charge the stable one. The cell has one defect for about 100 O, and a uniform background cancels any charge. Its O are matched to the perfect film's by the least movement, which also names any vacant site, and a distance from the defect is from the nearest of that site and its H. r²SCAN and LAK are meta-GGAs, and HSE06 is a screened hybrid. A shift is a core electron's binding energy, as XPS sees it, less its element's mean in the perfect cell. An initial-state shift has no hole, and is that of the depth of r²SCAN's 1s level, for the metals too. A shift with the hole comes from the cost in total energy of taking an electron from one atom's O 1s, In 3d, Ga 2p or Zn 2p shell and out of the cell, while the valence electrons relax, without spin, and the atoms and the other core electrons are held. That cost less the 1s level's depth is set against its mean over eight O, or two atoms of that metal, drawn at random from the perfect cell, and the difference is added to the initial-state shift. A defect's cell is aligned with the perfect one on the levels of the half of the atoms that lie furthest from the defect. The atoms described are any hydroxyl's O, the nearest metal to any H on metal and, where electrons are trapped, the nearby metal or pair of metals whose spheres gain most s electrons in r²SCAN. Beside an H, those must also match the metals that hold the electrons in our DFT code. If that leaves no O or no metal, the most changed one is added, which is that within 4 Å whose 1s level the defect moves most, up or down. In, Ga and Zn count as bonded to O within 2.65, 2.35 and 2.5 Å, and to H within 2.45, 2.2 and 2.25, and H to O within 1.3.", "film's_making": "The film is modelled by 7 cubic, periodic and stoichiometric cells of 162 atoms, with no surface and no hydrogen of their own. A learned potential cooled each from a melt, at 10 K/ps from 1,900 to 700 K, at no pressure. 5 more of this film's cells were dropped for beginning to crystallise. r²SCAN relaxed the cells to zero pressure, though a cube keeps a shear stress of about 1 GPa, and aged them: it put a vacancy (neutral, and +2) or a proton at each O, or a hydride beside each metal atom, relaxed, undid that and relaxed again, and kept any form that was over 0.04 eV lower with no O–O or metal–metal bond. A wider search can still find lower ones. A sputtered or ALD film isn't made so, and its structure may differ.", "known_errors": "An initial-state shift can have the wrong sign beside a defect: in our first 450 or so defects, r²SCAN's hole added 0.4 to 1.0 eV at a hydroxyl, and took 0.3 to 1.0 eV from a metal with trapped electrons, 0.2 ± 0.1 from a hydride's metal and 0.1 ± 0.2 from an O beside a vacancy. Beside a charged defect that was alone, with no free carriers, the shifts would be roughly 0.2 eV higher for each positive charge and lower for each negative one, which can be 100% of them, and that isn't added. The few drawn atoms leave the zero of the shifts with a hole unsure by about 0.04 eV, or 8% of a shift of 0.5 eV. In five defects' cells, a cutoff of 600 eV or four k-points moved r²SCAN's shifts by at most 0.01 eV, or 2% of their mean size. Between gases, such shifts were within about 5% of those of PySCF with all electrons, though each metal had only two or three gases. No larger cell was tried, and no second code has repeated a film.", "lab_check": "Against hydroxyls' measured O 1s shifts in eight crystalline hydroxides and oxyhydroxides, r²SCAN's were 14% (0.16 eV) off on average, mostly too small, which passes our bar of 25%. LAK's and HSE06's were 12% off. In amorphous InGaZnO₄, ZnGa₂O₄ and ZnAl₂O₄, seven separations of O 1s from a metal's line, less the same in that metal's own oxide, were 92% (0.23 eV) off in r²SCAN, which misses that bar, though the sources themselves scatter by 0.1 to 0.3 eV. The shifts of metal–metal bonds in GaSe and InSe had the right sign and were 33% too small, but are too few for a test. No shift at a vacancy or a hydride was checked.", "series": "XPS shifts: added H atoms in amorphous In–Zn oxide (In:Zn = 1:1)", "cell": {"name": "cell 2, site 108", "atoms_with_no_defect": "In36 Zn36 O90", "side_Å": 12.77, "film's_density_g/cm³": 6.32}, "charge": "+1", "hydrogen_is": "a hydroxyl", "atoms_within_4_Å_of_the_defect_or_described_below,_by_their_numbers_in_this_cell,_xyz_in_Å": "H 162: 0.00 0.00 0.00; O 154: 0.89 0.40 0.06; O 108: -1.53 -0.78 -1.15; Zn 42: 0.81 1.17 -1.83; O 72: -1.70 0.60 1.67; Zn 40: 2.27 -0.98 0.24; In 29: -2.31 -1.18 0.77; Zn 70: -1.20 2.30 0.91; O 106: -0.28 2.59 -0.96; O 90: 1.08 -2.28 -1.19; In 34: 1.50 1.37 2.00; Zn 44: 0.35 -3.10 0.36; O 94: -1.00 -2.51 1.78; O 119: 0.47 -0.03 -3.32; O 76: 1.82 -2.42 1.43; In 18: -0.21 -2.00 -2.81; O 77: 0.64 -0.03 3.43; O 150: 0.44 3.16 1.72; O 138: 3.28 0.38 1.56; In 16: -3.11 0.17 -2.09", "about_this_form": ["The film doesn't go back once this defect is undone, so its changes include a lasting rearrangement."], "atoms": [{"line": "O 1s of atom 154", "is": "a hydroxyl's O", "neighbours_(and_how_many_O_each_metal_has)": "Zn at 1.96 Å (5 O), Zn at 2.05 Å (4 O), In at 2.25 Å (5 O); H at 0.976 Å", "from_the_defect_Å": 0.98, "in_the_perfect_film": "Zn at 1.95 Å (5 O), Zn at 2.02 Å (4 O), In at 2.16 Å (4 O), In at 2.17 Å (5 O)", "moved_from_there_Å": 0.25, "initial-state_shift_in_r²SCAN_eV": 1.17, "of_which_the_change_from_the_perfect_film_eV": 0.89, "shift_with_the_hole_eV": {"r²SCAN": 2.05, "LAK": 2.18, "HSE06": 2.07}}, {"line": "Zn 2p of atom 44", "is": "the most changed metal within 4 Å", "neighbours": "O at 1.90, 1.93, 1.94 and 2.05 Å; nearest metal Zn at 2.81 Å", "from_the_defect_Å": 3.14, "in_the_perfect_film": "O at 1.90, 1.90, 1.91 and 2.16 Å; nearest metal Zn at 2.84 Å", "moved_from_there_Å": 0.38, "initial-state_shift_in_r²SCAN_eV": 0.2, "of_which_the_change_from_the_perfect_film_eV": -0.23, "shift_with_the_hole_eV": {"r²SCAN": 0.2, "LAK": 0.16, "HSE06": 0.19}}], "other_atoms_within_4_Å": {"columns": "the atom (and its neighbours), its distance from the defect in Å, its initial-state shift in r²SCAN, and the change in that from the perfect film, in eV", "rows": ["O 108 (In3) 2.07 0.06 -0.02", "Zn 42 (4 O) 2.32 0.17 -0.09", "O 72 (In2Zn) 2.46 -0.07 -0.15", "Zn 40 (5 O) 2.48 -0.13 0.13", "In 29 (5 O, was 4 O) 2.70 0.28 0.04", "Zn 70 (4 O) 2.75 0.16 -0.02", "O 106 (In2Zn2) 2.78 0.23 -0.07", "O 90 (In2Zn2) 2.79 -0.11 0.03", "In 34 (5 O) 2.85 0.24 0.13", "O 94 (In2Zn2) 3.24 0.20 -0.13", "O 119 (InZn3) 3.35 0.05 0.08", "O 76 (In2Zn2) 3.35 -0.16 0.00", "In 18 (6 O) 3.46 0.06 0.17", "O 77 (In4) 3.49 0.17 0.02", "O 150 (In3Zn) 3.63 0.17 -0.07", "O 138 (InZn3) 3.65 0.13 0.05", "In 16 (5 O) 3.75 0.49 0.02"]}, "initial-state_shifts_in_r²SCAN_of_the_cell's_89_O_other_than_a_hydroxyl's": {"mean_change_from_the_perfect_film_of_the_10_within_4_Å_eV": -0.03, "greatest_eV": {"here": 0.74, "at_the_same_sites_in_the_perfect_film": 0.64}, "number_over_+0.8_eV": {"here": 0, "at_the_same_sites_in_the_perfect_film": 0}}, "rough_addition_to_the_shifts_beside_the_defect_if_it_were_alone,_with_no_background_or_free_carriers,_as_a_point_charge_in_the_film's_calculated_static_permittivity_eV": 0.18, "mean_seconds_for_one_hole_on_16_vCPUs,_with_the_last_two_starting_from_r²SCAN's_orbitals": {"the start in PBEsol": 370, "r²SCAN": 498, "LAK": 474, "HSE06": 2338}, "run_times": ["r²SCAN ground state, with core levels and field gradients, in VASP, 2 runs (162 to 163 atoms): 631 to 1,083 s each on 16 vCPUs (AMD EPYC).", "single points with a core hole in r²SCAN, then LAK, then HSE06, in VASP, 2 runs (163 atoms): 2,487 to 4,878 s each on 16 vCPUs (AMD EPYC).", "LAK ground state, with core levels and field gradients, in VASP (163 atoms): 798 s on 16 vCPUs (Intel Xeon).", "HSE06 ground state, with core levels and field gradients, in VASP (163 atoms): 3,931 s on 16 vCPUs (AMD EPYC)."]}